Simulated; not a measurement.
{"formula": "Re2P", "space_group": "Pnma", "property": "relaxed structure and ground state", "method": {"name": "vdW-DF-cx", "program": "VASP 6.6.1", "in_general": "The crystal is relaxed with density functional theory in VASP, a plane-wave PAW code, using vdW-DF-cx, a nonlocal van der Waals functional, with spin. DFT starts from a learned potential's guess (PET-MAD or PET-OMat) where that lies near the starting structure, and from the starting structure too where the guess goes far. A few collinear magnetic orders are tried wherever a moment survives, and the relaxation keeps the starting symmetry unless such an order lowers it. All this is at 0 K, for perfectly ordered crystals, without zero-point energy, spin–orbit coupling or a Hubbard U. VASP gives the energies, forces and stresses, and our own optimiser moves the atoms and the cell, with the stress corrected for the finite cutoff."}, "structure": {"cell": {"a": 5.538, "b": 2.935, "c": 10.031}, "sites": [["Re", "4c", 0.1454, 0.25, 0.2138], ["Re", "4c", 0.1737, 0.25, 0.9354], ["P", "4c", 0.0969, 0.25, 0.6022]], "relaxed_in": "vdW-DF-cx", "starting_structure": "a measured one from the Crystallography Open Database", "before_relaxation": {"space_group": "Pnma", "cell": {"a": 5.54, "b": 2.939, "c": 10.04}, "sites": [["Re", "4c", 0.148, 0.25, 0.215], ["Re", "4c", 0.1705, 0.25, 0.9345], ["P", "4c", 0.105, 0.25, 0.61]]}}, "values": {"volume_Å3_per_atom": 13.59, "density_g_per_cm3": 16.43, "formation_energy_eV_per_atom": -0.327, "band_gap_eV": 0.0, "magnetic_order": "none"}, "measured": ["Measured at an unlisted temperature: a = 5.540 Å, b = 2.939 Å and c = 10.040 Å (Wyckoff, Crystal Structures, volume 1, 1963; COD 9009204). The relaxed volume is 0.3% smaller. In the measured cell, the relaxed fractional coordinates put every atom within 0.09 Å of its measured place."], "notes_on_the_results": {"notes": ["Relaxed Re₂P: space group Pnma, 12 atoms in the primitive cell, 13.59 Å³ per atom, 16.43 g/cm³", "Neighbours: Re1 has 4 P (2 at 2.33 and 2 at 2.71 Å, the nearest two 78° apart) and 9 Re at 2.74 to 2.94 Å. Re2 has 3 P (1 at 2.37 and 2 at 2.56 Å) and 9 Re at 2.74 to 2.94 Å [1 more P at 3.22 Å]. P has 7 Re at 2.33 to 2.71 Å and 2 P at 2.74 Å.", "Formation energy: −0.327 eV per atom, from hcp Re (space group P6_3/mmc) and black P (space group Cmce; measured enthalpies usually start from red P or else from white P, which lies higher).", "Magnetism: no moments. No lower state came from starting with parallel spins.", "Band gap (vdW-DF-cx): none, so it is a metal. The density of states at the Fermi level, averaged over about 0.1 eV, is 0.45 per eV per atom."]}, "run_times": {"this_calculation": ["VASP, vdW-DF-cx single point, 4 runs (12 atoms): from 67 s (162 k-points, light settings) to 2.1 min (300 k-points) on 16 vCPUs, summing to 6.3 min.", "The learned potential PET-OMat, finite-difference Hessian to precondition DFT's relaxation, 2 runs (12 atoms): 11 to 13 s each on 4 vCPUs (AMD EPYC).", "VASP, vdW-DF-cx relaxation, 2 runs (12 atoms): 4.7 min (112 k-points, 4 steps) and 6.3 min (300 k-points, 3 steps) on 16 vCPUs (AMD EPYC).", "VASP, vdW-DF-cx single point with band energies (12 atoms, 270 k-points, bands at 150 k-points): 3.5 min on 16 vCPUs (AMD EPYC).", "Together these used 5.6 vCPU-hours."]}}